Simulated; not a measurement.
{"formula": "Na2Sr2NpO6", "space_group": "C2/m", "property": "Bader charges", "method": {"name": "r²SCAN+U (U = 1 eV on Np), with Bader's analysis of the density", "program": "our DFT code", "known_error": "In our tests on over 100 crystals, our DFT code's and VASP's mean charges of an element differed by 0.01 e in the median, and by about 0.3 e at most, in perchlorates, where our DFT code's match a calculation with all the electrons."}, "notes": ["A Bader charge is not an oxidation state: in a salt it's usually smaller, and in an alloy it also counts how the atoms share the space.", "Our own script averages the atoms' charges, and gives any maximum of the density on a bond between two like atoms of a non-metal or metalloid to those atoms.", "The values leave out spin–orbit coupling.", "The remaining notes are on the crystal's structure and ground state.", "The ground state's moments on neptunium are the spins alone, without the orbital moments that spin–orbit coupling brings. The real moments on neptunium, and their order, may be quite different, or they may vanish.", "With spin–orbit coupling a gap in r²SCAN+U is usually too narrow, so it needn't be nearer the real one than the gap without.", "r²SCAN+U can choose the wrong magnetic order, or give one to a crystal that really has none."], "caution": "The crystal's structure or ground state is in some doubt; see the notes after the results.", "structure": {"cell": {"a": 6.278, "b": 10.617, "c": 5.862, "beta": 106.34}, "sites": [["Na", "4g", 0, 0.1464, 0], ["Sr", "4h", 0, 0.3377, 0.5], ["Np", "2c", 0, 0, 0.5], ["O", "4i", 0.2144, 0, 0.292], ["O", "8j", 0.1882, 0.1463, 0.6982]], "relaxed_in": "r²SCAN+U (U = 1 eV on Np)", "starting_structure": "a calculated one from the Alexandria database"}, "values": {"mean_charges_e": {"Na": 0.88, "Sr": 1.59, "Np": 2.72, "O": -1.28}, "mean_basin_volumes_Å3": {"Na": 9.7, "Sr": 17.8, "Np": 14.2, "O": 19.0}}, "ground_state": {"method": "r²SCAN+U", "program": "our DFT code", "energy_above_hull_meV_per_atom": 86, "magnetic_order": "ferromagnetic", "kind_of_order_is_decided_in_this_method": false}, "notes_on_the_results": {"notes": ["The basins leave out 2% of the cell, where the density is under 0.001 electrons per bohr³.", "The remaining notes are on the crystal's structure and ground state.", "The magnetic order is undecided, since the lowest states are too close to rank with confidence.", "The gap depends on the order: in r²SCAN+U and on the same k-points, another state, with opposed spins and no net moment, has a gap that is 0.08 eV wider."]}, "run_times": {"this_property": ["Our DFT code, r²SCAN+U single point with Bader charges (11 atoms, 192 k-points, spin-polarised): 38 s on 16 vCPUs (Intel Xeon)."]}}